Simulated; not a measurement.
{"material": "Al0.83Sc0.17N with Ga on 33.3% of the cation sites, stress-free", "wanted": "its permittivity, stiffness and piezoelectric constants", "series": ["Wurtzites with 16 Ga on cation sites, in a cell of 48 formula units, stress-free: the host changes", "Al0.83Sc0.17N with n Ga on cation sites, in a cell of 48 formula units, stress-free: the number n changes"], "method": "Plane-wave PAW DFT in our DFT code, at 0 K, in a neutral periodic cell of 48 formula units, Al24Ga16Sc8N48, with a smooth cutoff centred at 570 eV (510 in HSE06). Structures were searched with the learned potential PET-MAD, and relaxed on the forces of r²SCAN+rVV10. The cations are in one fixed quasi-random arrangement. The cell's a and c are relaxed, and it keeps its hexagonal shape. Values in r²SCAN, PBEsol, LDA and HSE06 are each relaxed again in that functional, on its own lattice. Gaps are between the last filled and the first empty level on four k-points that include Γ, after a search for lower electronic states. Optical permittivities and Born charges are by perturbation theory, on k-points that our DFT code refines. The ions' harmonic response, the stiffness and the Berry phases are by finite differences on the k-point (¼, ¼, ¼), and in HSE06 on those four points.", "definitions": "Permittivities are relative and at fixed strain, stiffnesses are at fixed field, and piezoelectric constants are the proper ones. All are those of one domain, with no part from moving walls, hopping defects or a change of phase. Axis 3 is c, from a cation to the anion that it bonds along c, and the tensors are averaged about it. d33f = e33/C33 and e31f = e31 − e33·C13/C33 are a clamped film's, kt² = e33²/(e33² + ε₀·ε33·C33), and the sound speed is the longitudinal one at open circuit. The effective polar frequency is that at which one vibration with all the Born charges' strength would give the ions' part of the permittivity. The shifts are means along axis 3, for a field or a strain along it, and linearity is tested only there. Coordinations are Hoppe's effective ones.", "known_errors": ["Mean errors of r²SCAN+rVV10 against measurements at room temperature, with marks that were set beforehand: undoped wurtzites' stiffness, 5% on 15 values (mark 10%); undoped wurtzites' piezoelectric constants, 17% on 6 values (mark 20%); undoped wurtzites' static permittivity, 8% on 5 values (mark 15%); AlScN's stiffness, 5% on 14 values (mark 10%) and 8% on 6 changes with doping (mark 50%); AlScN's piezoelectric constants e, 10% on 11 values (mark 20%) and 22% on 2 changes with doping (mark 50%); AlScN's piezoelectric constants d, 13% on 7 values (mark 30%); d33 in wurtzite alloys other than AlScN, 57% on 4 values (mark 30%), which misses; their gain in d33, 37% on 6 changes with doping (mark 50%); AlN alloys' coupling, 36% on 7 values (mark 30%) and 65% on 2 changes with doping (mark 50%), which misses; AlN alloys' sound speed, 6% on 5 values (mark 7%) and 20% on 3 changes with doping (mark 50%); AlN alloys' static permittivity, 19% on 8 values (mark 20%); wurtzites' optical permittivity, 12% on 11 values (mark 10%) and 37% on 5 changes with doping (mark 50%), which misses.", "For AlN and its alloys alone, the sizes were off by these amounts: static permittivity −35 to +15% (9 values); constants e −13 to +24% (14 values); constants d −22 to +28% (9 values); coupling −4 to +94% (7 values); stiffness −16 to +14% (19 values); optical permittivity −6 to −3% (3 values).", "Most alloys' measured values are films' or resonators', and laboratories differ by up to about half, so that error may not all be the method's. Strained films, GaN's piezoelectric constants and hosts other than AlN, GaN and ZnO weren't checked against measurements.", "Against denser k-meshes, in three alloys, the semilocal permittivities, stiffnesses and e33 moved by 0.2% at most, and the shears' e by under 2%.", "In 8 polar cells VASP, along our DFT code's patterns of shifts, differed on average by 12.6% in the ions' part of ε33, 1.2% in e33 and 0.3% in C33.", "In 12 nitride alloys, the standard deviation between two or three quasi-random arrangements was 0 to 8% in e33, 1 to 12% in d33f and 0 to 5% in ε33."], "phases": {"wurtzite": {"static_permittivity_33": {"r²SCAN+rVV10": 11.09, "r²SCAN": 11.14, "PBEsol": 11.76, "LDA": 11.44, "HSE06": 10.93}, "static_permittivity_11": {"r²SCAN+rVV10": 9.22, "r²SCAN": 9.27, "PBEsol": 9.77, "LDA": 9.53, "HSE06": 9.04}, "optical_permittivity_33": {"r²SCAN+rVV10": 5.15, "r²SCAN": 5.13, "PBEsol": 5.6, "LDA": 5.5, "HSE06": 4.92}, "optical_permittivity_11": {"r²SCAN+rVV10": 4.97, "r²SCAN": 4.96, "PBEsol": 5.39, "LDA": 5.3, "HSE06": 4.76}, "e33_C_per_m2": {"r²SCAN+rVV10": 1.57, "r²SCAN": 1.51, "PBEsol": 1.59, "LDA": 1.68, "HSE06": 1.57}, "e31_C_per_m2": {"r²SCAN+rVV10": -0.6, "r²SCAN": -0.57, "PBEsol": -0.61, "LDA": -0.65, "HSE06": -0.59}, "e15_C_per_m2": {"r²SCAN+rVV10": -0.31, "r²SCAN": -0.29, "PBEsol": -0.32, "LDA": -0.34, "HSE06": -0.3}, "d33_pm_per_V": {"r²SCAN+rVV10": 7.6, "r²SCAN": 7.2, "PBEsol": 8.5, "LDA": 8.7, "HSE06": 7.6}, "d31_pm_per_V": {"r²SCAN+rVV10": -3.2, "r²SCAN": -3.0, "PBEsol": -3.5, "LDA": -3.6, "HSE06": -3.1}, "d15_pm_per_V": {"r²SCAN+rVV10": -3.2, "r²SCAN": -2.9, "PBEsol": -3.5, "LDA": -3.6, "HSE06": -3.0}, "d33f_pm_per_V": {"r²SCAN+rVV10": 5.14, "r²SCAN": 4.92, "PBEsol": 5.59, "LDA": 5.63, "HSE06": 5.14}, "e31f_C_per_m2": {"r²SCAN+rVV10": -1.22, "r²SCAN": -1.15, "PBEsol": -1.27, "LDA": -1.35, "HSE06": -1.2}, "thickness_coupling_kt2_percent": {"r²SCAN+rVV10": 7.6, "r²SCAN": 7.0, "PBEsol": 7.9, "LDA": 8.5, "HSE06": 7.7}, "C33_GPa": {"r²SCAN+rVV10": 306, "r²SCAN": 306, "PBEsol": 285, "LDA": 298, "HSE06": 305}, "C11_GPa": {"r²SCAN+rVV10": 338, "r²SCAN": 336, "PBEsol": 317, "LDA": 334, "HSE06": 340}, "C12_GPa": {"r²SCAN+rVV10": 143, "r²SCAN": 139, "PBEsol": 138, "LDA": 147, "HSE06": 141}, "C13_GPa": {"r²SCAN+rVV10": 120, "r²SCAN": 117, "PBEsol": 117, "LDA": 126, "HSE06": 120}, "C44_GPa": {"r²SCAN+rVV10": 98, "r²SCAN": 98, "PBEsol": 90, "LDA": 94, "HSE06": 100}, "sound_speed_along_c_km_per_s": {"r²SCAN+rVV10": 8.79, "r²SCAN": 8.78, "PBEsol": 8.51, "LDA": 8.63, "HSE06": 8.79}, "gap_eV": {"r²SCAN+rVV10": 3.75, "r²SCAN": 3.76, "PBEsol": 3.18, "LDA": 3.42, "HSE06": 4.53}, "lattice_constants_A": {"r²SCAN+rVV10": [3.198, 5.091], "r²SCAN": [3.203, 5.101], "PBEsol": [3.203, 5.095], "LDA": [3.177, 5.051], "HSE06": [3.202, 5.091]}, "what_explains_them_in_r²SCAN+rVV10": {"c_over_a": 1.592, "mean_u": 0.3833, "least_and_most_buckling_of_a_column_A": [0.4, 0.67], "volume_per_cation_site_A3": 22.55, "density_g_per_cm3": 4.288, "by_element": {"Al": {"coordination": 4.0, "bond_A": 1.898, "bader_charge_e": 2.5, "born_charge_11_33_e": [2.6, 2.72], "shift_against_N_pm_per_MV_per_cm": 0.22, "shift_against_N_pm_per_percent_of_strain": 0.85}, "Ga": {"coordination": 4.0, "bond_A": 1.953, "bader_charge_e": 1.65, "born_charge_11_33_e": [2.62, 2.74], "shift_against_N_pm_per_MV_per_cm": 0.25, "shift_against_N_pm_per_percent_of_strain": 0.86}, "Sc": {"coordination": 4.0, "bond_A": 2.067, "bader_charge_e": 1.89, "born_charge_11_33_e": [3.01, 3.24], "shift_against_N_pm_per_MV_per_cm": 0.38, "shift_against_N_pm_per_percent_of_strain": 2.31}, "N": {"coordination": 3.9, "bond_A": 1.934, "bader_charge_e": -2.11, "born_charge_11_33_e": [-2.67, -2.82]}}, "largest_shear_stress_that_the_held_shape_leaves_GPa": 0.2, "effective_polar_frequency_11_33_per_cm": [602, 536], "ions'_part_of_the_permittivity_33": {"linear": 5.94, "between fields of ±1 MV/cm": 5.93}, "with_the_ions_clamped": {"e33_C_per_m2": -0.67, "C33_GPa": 417}, "ions'_part_of_e33_C_per_m2": {"linear": 2.24, "between strains of ±0.5%": 2.24}}}}, "changes": {"from": "AlN with Sc on 16.7% of the cation sites, stress-free", "the wurtzite phase's static permittivity along c": {"r²SCAN+rVV10": 0.17, "r²SCAN": 0.2, "PBEsol": 0.1, "LDA": 0.03, "HSE06": 0.07, "methods_agree_on_the_sign": "too close to tell"}, "the wurtzite phase's e33, in C/m²": {"r²SCAN+rVV10": -0.42, "r²SCAN": -0.41, "PBEsol": -0.49, "LDA": -0.5, "HSE06": -0.44, "methods_agree_on_the_sign": "yes"}, "the wurtzite phase's d33 with its plane clamped, in pm/V": {"r²SCAN+rVV10": -1.84, "r²SCAN": -1.79, "PBEsol": -2.4, "LDA": -2.47, "HSE06": -1.97, "methods_agree_on_the_sign": "yes"}, "the wurtzite phase's thickness coupling kt², in %": {"r²SCAN+rVV10": -5.0, "r²SCAN": -4.8, "PBEsol": -5.9, "LDA": -6.4, "HSE06": -5.2, "methods_agree_on_the_sign": "yes"}, "the wurtzite phase's C33, in GPa": {"r²SCAN+rVV10": 21, "r²SCAN": 19, "PBEsol": 25, "LDA": 29, "HSE06": 22, "methods_agree_on_the_sign": "yes"}}, "r²SCAN+rVV10_structure_of_the_wurtzite_phase": {"cell_A": [[9.595, 0.0, 0.0], [0.0, 11.08, 0.0], [0.0, 0.0, 10.181]], "fractional_positions": {"Al": "0.0033 0.9986 0.9991; 0.0002 0.1627 0.2503; 0.1635 0.4107 0.2488; 0.9975 0.9990 0.5013; 0.9997 0.1642 0.7502; 0.0062 0.5035 0.9999; 0.1628 0.7541 0.0011; 0.1606 0.9218 0.2480; 0.9977 0.4996 0.5022; 0.1606 0.7553 0.5000; 0.1619 0.9208 0.7523; 0.3292 0.9987 0.0002; 0.4976 0.2508 0.0051; 0.3307 0.1699 0.2460; 0.5014 0.4071 0.2509; 0.3313 0.1609 0.7542; 0.3309 0.4954 0.0101; 0.4969 0.7522 0.9989; 0.5043 0.7519 0.5040; 0.4972 0.9180 0.7513; 0.6668 0.1640 0.2513; 0.8409 0.7507 0.9977; 0.6723 0.5007 0.5034; 0.8399 0.9167 0.7506", "Ga": "0.1652 0.2475 0.0009; 0.1614 0.2488 0.5002; 0.1641 0.4113 0.7531; 0.0038 0.6702 0.2507; 0.9999 0.6680 0.7508; 0.5024 0.2469 0.4979; 0.5000 0.9235 0.2508; 0.8357 0.2495 0.0011; 0.6716 0.9985 0.5047; 0.8347 0.2501 0.5009; 0.6680 0.1657 0.7507; 0.8381 0.4176 0.7528; 0.6640 0.5003 0.0004; 0.8379 0.9205 0.2503; 0.8346 0.7490 0.5030; 0.6708 0.6713 0.7524", "Sc": "0.3309 0.0005 0.4945; 0.5016 0.4107 0.7485; 0.3295 0.6706 0.2398; 0.3304 0.4983 0.4864; 0.3291 0.6695 0.7499; 0.6675 0.9990 0.9916; 0.8374 0.4145 0.2458; 0.6680 0.6707 0.2461", "N": "0.0034 0.0047 0.1854; 0.1620 0.2474 0.1930; 0.9979 0.1599 0.4379; 0.1474 0.4119 0.4337; 0.9992 0.0025 0.6892; 0.1660 0.2424 0.6947; 0.9997 0.1615 0.9365; 0.1671 0.4174 0.9454; 0.0157 0.5054 0.1838; 0.1572 0.7646 0.1846; 0.0033 0.6631 0.4439; 0.1507 0.9140 0.4339; 0.0030 0.5004 0.6890; 0.1557 0.7625 0.6863; 0.0033 0.6660 0.9427; 0.1660 0.9176 0.9401; 0.3266 0.0048 0.1920; 0.5009 0.2440 0.1919; 0.3313 0.1777 0.4306; 0.5173 0.4133 0.4391; 0.3297 0.9980 0.6996; 0.4945 0.2330 0.6880; 0.3368 0.1642 0.9426; 0.4923 0.4148 0.9521; 0.3331 0.4830 0.2005; 0.4998 0.7637 0.1812; 0.3322 0.6831 0.4491; 0.5110 0.9115 0.4422; 0.3252 0.4949 0.6877; 0.5078 0.7583 0.6897; 0.3299 0.6629 0.9621; 0.4849 0.9115 0.9365; 0.6683 0.0038 0.1948; 0.8341 0.2357 0.1926; 0.6694 0.1639 0.4387; 0.8345 0.4204 0.4498; 0.6696 0.9949 0.7022; 0.8379 0.2485 0.6937; 0.6620 0.1801 0.9407; 0.8402 0.4208 0.9478; 0.6548 0.4935 0.1895; 0.8446 0.7565 0.1828; 0.6640 0.6642 0.4507; 0.8377 0.9165 0.4434; 0.6765 0.5053 0.6900; 0.8361 0.7551 0.6939; 0.6676 0.6728 0.9476; 0.8492 0.9108 0.9356"}}, "run_times": ["one phase's search with PET-MAD, and its r²SCAN+rVV10 relaxations in our DFT code, 2 runs (96 atoms): 118 to 188 s each on 8 vCPUs (AMD EPYC).", "r²SCAN+rVV10 relaxations and responses to fields and strains, for 1 phase, in our DFT code (96 atoms): 944 s on 16 vCPUs (AMD EPYC).", "the phases relaxed again in r²SCAN, in our DFT code, with steps from PET-MAD (96 atoms): 66 s on 8 vCPUs (AMD EPYC).", "r²SCAN relaxations and responses to fields and strains, for 1 phase, in our DFT code (96 atoms): 674 s on 16 vCPUs (AMD EPYC).", "the phases relaxed again in PBEsol, in our DFT code, with steps from PET-MAD (96 atoms): 62 s on 8 vCPUs (AMD EPYC).", "PBEsol relaxations and responses to fields and strains, for 1 phase, in our DFT code (96 atoms): 463 s on 16 vCPUs (AMD EPYC).", "the phases relaxed again in LDA, in our DFT code, with steps from PET-MAD (96 atoms): 40 s on 8 vCPUs (AMD EPYC).", "LDA relaxations and responses to fields and strains, for 1 phase, in our DFT code (96 atoms): 339 s on 16 vCPUs (AMD EPYC).", "HSE06 relaxations and responses to fields and strains, for 1 phase, in our DFT code (96 atoms): 142 s on one H200."]}